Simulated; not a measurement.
{"subject": "Segregation of C to the coincidence interface of Rh(111) with bcc Ta(110)", "series": ["Guests at the coincidence interface of Rh(111) with bcc Ta(110), in which the guest changes", "C at the interfaces of Rh (fcc), in which the other material or the faces that meet changes"], "method": "Plane-wave PAW r²SCAN, at a cutoff of 450 eV, with no spin–orbit coupling, zero-point energy or entropy. The periodic cell has 124 sites and one guest for every 0.75 nm² of the interface, 8.1 Å from its images. Its size is fixed, and its second interface, whose atoms are held, is 15.5 Å away across the Rh. The learned potential PET-MAD proposed forms at the interface from 72 starts. r²SCAN relaxed 7 of those forms, mostly the likeliest to be lowest. The perfect crystal, in a cell of 108 sites, was searched likewise. The starts had the guest both on sites and in holes, and an atom that it replaces goes to the perfect crystal. A guest beside a vacancy wasn't tried, and a large one may lie lower there. Nor was it tried on the sites of the Ta or inside that, where it may lie lower. Relaxations ran to 0.015 eV/Å, looser than the program's default, on 5 k-points with a Gaussian smearing of 0.25 eV. Each energy is a single point on 32 k-points, at a smearing of 0.15 eV, with a search for lower electronic states, extrapolated to no smearing. In those the program solves a few k-points and interpolates to the rest, which isn't its default, and the search's trials take a coarser mesh. The other cells' meshes are about as dense. The other methods are such single points on r²SCAN's lowest structures, scaled to their own volume of Rh: PBEsol (390 eV, lengths × 0.9943) and RPBE (390 eV, lengths × 1.0142). Neighbours are an element's atoms up to 1.25 times as far as its nearest. A segregation energy is a form's energy less that of the guest's lowest form in the perfect crystal, so a negative one means that the interface binds it. Whether the guest would dissolve or precipitate isn't tested.", "known_errors": "In our tests on 6 cases at interfaces, twice the area moved the lowest segregation energy by 0.04 eV on average (8% of the mean size, and at most 0.11 eV), and the change in the work of separation by 0.07 eV on average (8% of the mean size, and at most 0.18 eV). Harder searches on other potentials found a form over 0.05 eV lower, in the bulk or at the interface, in none of 20 random cases, and on the faces in 4 of 20. None of those tests had a compound wire or SiO2. ", "lab_check": "Too few measurements could be compared to pass or fail our segregation energies at interfaces. Against the only one, a loosely measured enthalpy at Al's interface with Al₂O₃, r²SCAN bound the guest too weakly, by 57% of the measured size.", "clean_interface": {"method": "r²SCAN", "surface_cells_of_wire_and_partner": [6, 5], "angle_between_their_shortest_lattice_vectors_deg": 19.5, "wire_strain_percent": 0, "partner_principal_strains_percent": [-0.4, -2.4], "wire_thickness_A": 15.5, "partner_thickness_A": 9.3, "wire_atoms_in_a_full_layer": 12, "wire_atoms_added_at_the_interface": 0, "wires_outer_layers": [{"atoms": 12, "spacing_from_the_partners_first_layer_A": 2.26}], "pairs_across_the_interface": {"Rh-Ta": {"shortest_A": 2.46, "within_3.74_A": {"pairs_per_nm2": 56.0, "mean_A": 2.99}}}, "work_of_separation_J_m2": 5.4, "work_of_parting_one_layer_within_the_wire_J_m2": 3.47, "found_by": "learned potentials' searches over translations and the number of the wire's atoms, with the lowest forms relaxed in r²SCAN. The orientation and termination were chosen, and the interface was kept sharp."}, "in_the_perfect_crystal": [{"form": "interstitial", "r²SCAN": {"nearest_site_of_the_clean_cell_A": 1.9, "guest_to_neighbours_A": {"Rh": [2.0, 2.0, 2.0, 2.0, 2.0, 2.0]}, "guest_Voronoi_volume_A3": 8.0, "largest_move_of_the_host_A": 0.1, "guest_Bader_charge_e": -0.59}}, {"form": "off its site, with one Rh site left empty 1.9 Å away", "r²SCAN": {"site_without_the_guest": {"neighbours": "12 Rh at a mean 2.69 Å", "Voronoi_volume_A3": 13.7}, "guest_off_that_site_A": 1.86, "guest_to_neighbours_A": {"Rh": [1.96, 1.96, 1.96, 1.96, 2.0]}, "guest_Voronoi_volume_A3": 10.8, "largest_move_of_the_host_A": 0.08, "guest_Bader_charge_e": -0.52, "above_the_lowest_eV": 1.32}}], "at_the_interface": [{"form": "interstitial, 1.2 Å from the plane, towards the Ta", "such_places_per_nm2": 2.67, "r²SCAN": {"nearest_site_of_the_clean_cell_A": 1.66, "guest_to_neighbours_A": {"Ta": [2.03, 2.05, 2.14, 2.15, 2.21], "Rh": [2.35]}, "guest_Voronoi_volume_A3": 10.1, "largest_move_of_the_host_A": 0.37, "guest_Bader_charge_e": -1.79, "segregation_energy_eV": -0.96}}, {"form": "interstitial, 1.3 Å from the plane, towards the Ta", "such_places_per_nm2": 2.67, "r²SCAN": {"nearest_site_of_the_clean_cell_A": 1.65, "guest_to_neighbours_A": {"Ta": [2.03, 2.05, 2.14, 2.14, 2.21], "Rh": [2.37]}, "guest_Voronoi_volume_A3": 10.1, "largest_move_of_the_host_A": 0.38, "guest_Bader_charge_e": -1.79, "segregation_energy_eV": -0.93}}, {"form": "interstitial, on the plane", "such_places_per_nm2": 2.67, "r²SCAN": {"nearest_site_of_the_clean_cell_A": 1.72, "guest_to_neighbours_A": {"Rh": [1.95, 1.97, 2.01], "Ta": [2.18, 2.18, 2.27]}, "guest_Voronoi_volume_A3": 9.5, "largest_move_of_the_host_A": 0.26, "guest_Bader_charge_e": -1.1, "segregation_energy_eV": -0.37}}, {"form": "interstitial, on the plane", "such_places_per_nm2": 2.67, "r²SCAN": {"nearest_site_of_the_clean_cell_A": 1.71, "guest_to_neighbours_A": {"Rh": [1.95, 2.03, 2.04], "Ta": [2.12, 2.22, 2.24]}, "guest_Voronoi_volume_A3": 9.5, "largest_move_of_the_host_A": 0.25, "guest_Bader_charge_e": -1.15, "segregation_energy_eV": -0.27}}, {"form": "interstitial, on the plane", "such_places_per_nm2": 2.67, "r²SCAN": {"nearest_site_of_the_clean_cell_A": 1.65, "guest_to_neighbours_A": {"Rh": [1.94, 1.97, 2.05], "Ta": [2.12, 2.22, 2.27]}, "guest_Voronoi_volume_A3": 9.4, "largest_move_of_the_host_A": 0.31, "guest_Bader_charge_e": -1.14, "segregation_energy_eV": -0.21}}, {"form": "interstitial, on the plane", "such_places_per_nm2": 2.67, "r²SCAN": {"nearest_site_of_the_clean_cell_A": 1.81, "guest_to_neighbours_A": {"Rh": [1.95, 1.96, 2.08], "Ta": [2.12, 2.17, 2.26]}, "guest_Voronoi_volume_A3": 9.3, "largest_move_of_the_host_A": 0.2, "guest_Bader_charge_e": -1.17, "segregation_energy_eV": -0.18}}], "lowest_form": {"segregation_energy_eV": {"r²SCAN": -0.96, "PBEsol": -0.84, "RPBE": -0.86}, "agreement": "The methods agree on the sign. In r²SCAN, PBEsol and RPBE the interface binds the guest. They span 0.12 eV, or 12% of the largest."}, "cohesion": {"method": "The cell is parted between its two materials by 13 Å of vacuum, with a dipole correction, and relaxed. The change in the work of separation is the guest's energy on the faces less that in its lowest form at the interface (Rice and Wang's measure), so a positive one strengthens it and a negative one embrittles it. This is ideal brittle parting, with no plasticity, and it matters only as far as the guest gathers there. r²SCAN relaxed 2 of the potential's forms on the faces. The two materials stay joined at the cell's second interface.", "lab_check": "This sort missed its lab check, of the sign of a guest's effect on adhesion. With the guest in the lowest form that counted on either face, r²SCAN (in some cases r²SCAN+rVV10) had the right sign in 12 of 13 cases where it lowers a measured adhesion, and in 6 of 11 where it raises one (3 of 11 before we found values on oxides' faces unsound, and stopped counting them). With the guest kept on the wire's face those were 9 of 13 and 9 of 11. Most of the measurements are loose, and a bare face can be far more reactive than a real one.", "doubts": ["Some of these results are doubtful; see the notes after them."], "with_the_guest_on_the_face_of_the_wire": {"form": "added, 1.0 Å beyond the outermost plane of the face of Rh", "r²SCAN": {"guest_to_neighbours_A": {"Rh": [1.88, 1.88, 1.88]}, "largest_move_of_the_host_A": 0.12, "guest_Bader_charge_e": -0.42, "change_in_work_function_eV": 0.16, "segregation_energy_eV": -0.74}, "change_in_work_of_separation_eV_per_guest": {"r²SCAN": 0.22, "PBEsol": 0.19, "RPBE": 0.24}, "at_this_coverage": {"r²SCAN": {"J_m2": 0.05, "percent_of_the_clean_work": 0.9}}, "agreement": "The methods agree on the sign. In r²SCAN, PBEsol and RPBE it raises the work of this parting, which isn't the easiest. They span 0.05 eV, or 21% of the largest."}, "with_the_guest_on_the_face_of_the_other_material": {"form": "added, 0.3 Å beyond the outermost plane of the face of Ta", "r²SCAN": {"guest_to_neighbours_A": {"Ta": [2.04, 2.04, 2.19, 2.19, 2.52]}, "largest_move_of_the_host_A": 0.4, "guest_Bader_charge_e": -1.82, "change_in_work_function_eV": -0.06, "segregation_energy_eV": -2.2}, "change_in_work_of_separation_eV_per_guest": {"r²SCAN": -1.24, "PBEsol": -1.02, "RPBE": -1.1}, "at_this_coverage": {"r²SCAN": {"J_m2": -0.26, "percent_of_the_clean_work": -4.9}}, "agreement": "The methods agree on the sign. In r²SCAN, PBEsol and RPBE it lowers the work of separation of the interface. They span 0.22 eV, or 18% of the largest."}, "notes_on_the_results": {"doubts": ["In r²SCAN, on the faces, the cell without the guest is magnetic, which may be an artefact.", "The clean Rh parts more easily within itself, so this isn't where the joint would break, and its own atoms may also gain by staying on the other face."]}}, "structure": {"about": "The lowest form at the interface, relaxed in r²SCAN, in Å, from the guest outwards. The interface is normal to z.", "cell": [[-4.031, 6.982, 0.0], [-6.718, -6.982, 0.0], [-1.686, 0.512, 24.852]], "atoms": "C 0.00 0.00 0.00; Ta -1.81 0.90 -0.17; Ta 1.86 -0.83 -0.23; Ta -0.80 -1.98 -0.16; Ta 0.95 1.92 -0.13; Ta 0.02 0.00 2.21; Rh -0.32 0.41 -2.29; Rh 0.92 -1.92 -2.44; Rh 2.32 0.53 -2.42; Rh -1.87 -1.87 -2.39; Ta -2.41 -1.37 2.26; Ta -0.53 2.78 2.26; Ta 2.46 1.38 2.27; Ta 0.58 -2.78 2.26; Rh 0.95 2.89 -2.40; Rh -3.12 0.50 -2.42; Ta 2.00 -3.45 -0.13; Ta 3.93 0.80 -0.11; Ta -3.97 -0.67 -0.13; Ta -2.99 1.42 2.31; Rh -1.71 2.73 -2.47; Ta 3.04 -1.43 2.30; Rh 3.54 -1.84 -2.37; Rh -0.43 -1.07 -4.62; Ta -3.36 -3.39 -0.15; Rh -0.40 -4.09 -2.44; Ta 0.53 4.80 -0.12; Rh 0.92 1.27 -4.61; Ta -1.48 0.68 4.60; Ta -0.46 -4.87 -0.11; Ta 1.52 -0.73 4.62; Ta -1.88 -4.15 2.25; Rh -1.74 1.22 -4.65; Ta 1.92 4.17 2.25; Ta 0.95 2.06 4.59; Ta -0.91 -2.09 4.60; Rh 3.67 2.74 -2.44; Rh 2.26 -1.05 -4.65; Rh 5.05 0.44 -2.33; Rh -3.13 -1.06 -4.65; Ta -5.38 0.01 2.27; Rh 0.96 -3.42 -4.67; Rh -0.41 3.59 -4.64; Rh -1.76 -3.39 -4.65; Rh 3.64 1.23 -4.67; Rh 2.25 5.09 -2.38; Ta -3.86 -0.71 4.61; Ta 3.90 0.67 4.60; Ta -1.99 3.47 4.62; Rh 2.30 3.56 -4.65; Ta -3.33 -3.51 4.61; Ta 0.44 4.86 4.61; Ta -0.40 -4.89 4.61; Rh 0.92 -0.29 -6.82; Ta 0.00 -0.05 6.97; Rh -1.76 -0.30 -6.83; Rh -0.41 2.04 -6.82; Rh -0.41 -2.61 -6.83; Rh -0.41 -5.71 -4.64; Ta 2.37 1.39 6.94; Rh 2.27 2.03 -6.82; Ta -0.49 2.69 6.97; Ta -2.36 -1.46 6.97; Ta 0.56 -2.78 6.96; Rh 0.92 5.90 -4.62; Rh 2.28 -2.61 -6.83; Ta -3.01 1.39 6.94; Rh 3.62 -0.30 -6.83; Ta 3.02 -1.46 6.97; Rh -3.10 -2.62 -6.83; Rh -4.45 -0.29 -6.83; Rh 0.94 4.37 -6.83; Ta 1.91 4.20 6.96; Ta -1.83 -4.29 6.97; Rh 0.94 -4.95 -6.83; Rh -1.75 -4.94 -6.83; Ta -5.37 -0.05 6.97; Rh -0.41 0.49 -9.01; Rh 0.93 -1.83 -9.02; Rh 0.63 1.08 9.21; Rh 2.27 0.49 -9.01; Rh -0.75 -1.34 9.20; Rh -1.76 -1.83 -9.02; Rh -2.00 1.00 9.16; Rh 1.85 -1.27 9.19; Rh 0.93 2.82 -9.01; Rh -3.10 0.49 -9.02; Rh -1.76 2.82 -9.01; Rh 3.37 1.00 9.16; Rh 3.62 -1.83 -9.02; Rh -3.52 -1.27 9.19; Rh -0.41 -4.16 -9.01; Rh -0.80 3.43 9.29; Rh 0.57 -3.71 9.26; Rh 1.92 3.27 9.26; Rh 3.62 2.82 -9.02; Rh -2.15 -3.55 9.29; Rh 4.96 0.49 -9.02; Rh -4.74 1.08 9.21; Rh 2.28 5.15 -9.02; Rh 0.59 5.64 9.20; Rh -0.41 -1.04 -11.20; Rh 0.93 1.27 -11.20; Rh -1.76 1.27 -11.20; Rh 2.28 -1.05 -11.21; Rh -0.73 0.22 11.46; Rh 1.94 0.25 11.44; Rh 0.58 -2.10 11.46; Rh -3.09 -1.05 -11.21; Rh 0.92 -3.37 -11.20; Rh -0.42 3.60 -11.20; Rh 0.56 2.59 11.48; Rh -1.76 -3.38 -11.20; Rh 3.61 1.27 -11.20; Rh -2.12 -2.05 11.49; Rh -2.10 2.55 11.47; Rh -3.43 0.25 11.44; Rh 2.27 3.61 -11.20; Rh 4.96 -1.04 -11.21; Rh -0.78 -4.40 11.48; Rh -0.78 4.93 11.48; Rh -0.41 -5.71 -11.20; Rh -4.79 -2.10 11.46; Rh -3.44 -4.43 11.47; Rh -6.11 0.23 11.46"}, "run_times": ["relaxations with the learned potential PET-MAD, which propose the guest's sites, 3 runs (108 to 124 atoms): 63 to 208 s each on 16 vCPUs (AMD EPYC, Intel Xeon).", "r²SCAN relaxation, 13 runs (108 to 125 atoms): 100 to 1,029 s each on 8 vCPUs (AMD EPYC).", "r²SCAN single point, with a search for lower electronic states, in the DFT code, 12 runs (108 to 125 atoms): 33 to 113 s each on one H200.", "PBEsol stresses of the perfect crystal, for its lattice, in the DFT code (1 atoms): 6 s on 16 vCPUs (AMD EPYC).", "PBEsol single point, with a search for lower electronic states, in the DFT code (109 atoms): 24 s on one H100.", "PBEsol single point, with a search for lower electronic states, in the DFT code, 6 runs (108 to 125 atoms): 22 to 35 s each on one H200.", "RPBE stresses of the perfect crystal, for its lattice, in the DFT code (1 atoms): 5 s on 16 vCPUs (AMD EPYC).", "RPBE single point, with a search for lower electronic states, in the DFT code, 7 runs (108 to 125 atoms): 19 to 39 s each on one H200.", "r²SCAN single point, with a search for lower electronic states, in the DFT code (124 atoms): 787 s on 16 vCPUs (AMD EPYC).", "r²SCAN relaxation, in which at least one calculation stopped for want of memory, 4 runs: 518 to 825 s each on 8 vCPUs (AMD EPYC).", "r²SCAN relaxation, 3 runs (124 to 125 atoms): 16 to 19 s each on one H200.", "r²SCAN relaxation (125 atoms): 1,036 s on 16 vCPUs (Intel Xeon)."]}